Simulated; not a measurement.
{"formula": "Fe3O2(BO3)", "space_group": "P2/m", "property": "magnetic ground state among collinear orders", "method": {"name": "r²SCAN+U (U = 2.5 eV on Fe)", "program": "dft", "known_error": "On oxides and halides with a U in our tests, it told rightly whether a magnet has a net moment or is an antiferromagnet in 158 of 184, missed measured ordered moments by 0.3 μB on average, and gave an order to 10 of 11 that really have none. Its competing phases and elements may have used one too. Put on one zero, their energies agreed within 0.13 meV per atom in nine of ten, but about one magnetic run in fifty ended in another state."}, "notes": ["The moments are spins alone, and a site's is that within a sphere whose radius is about 0.4 of its atom's shortest bond.", "A label such as Fe1 counts that element's sites, in the structure's order.", "In our tests on oxides, the gap in r²SCAN with a U missed measured ones by 0.5 eV on average, and was about as often too wide as too narrow."], "caution": "Some of these results are doubtful; see the notes after them.", "values": {"magnetic_order": "antiferromagnetic", "kind_of_order_is_decided_in_this_method": false, "net_moment_μB_per_formula_unit": 0.0, "site_moments_μB": {"Fe1": [3.93, -3.93], "Fe2": [4.01, -4.01], "Fe3": [3.57, -3.57], "Fe4": [3.42, -3.42], "Fe5": [3.35, -3.35], "O1": [0.05, -0.05], "O2": [0.05, -0.05], "O5": [0.03, -0.03]}, "list_of_orders": [{"order": "spins opposed in none of the Fe1–Fe1 pairs at 3.08 Å, none of the Fe2–Fe4 pairs at 3.15 Å, none of the Fe1–Fe5 pairs at 3.18 Å, all of the Fe4–Fe5 pairs at 3.39 Å, none of the Fe1–Fe3 pairs at 4.13 Å and all of the Fe1–Fe2 pairs at 5.36 Å", "energy_meV_per_magnetic_atom": -38}, {"order": "the ground state's order (spins opposed in all of the Fe1–Fe1 pairs at 3.08 Å, half of the Fe2–Fe4 pairs at 3.15 Å, half of the Fe1–Fe5 pairs at 3.18 Å, all of the Fe4–Fe5 pairs at 3.39 Å, all of the Fe1–Fe3 pairs at 4.13 Å and all of the Fe1–Fe2 pairs at 5.36 Å)", "energy_meV_per_magnetic_atom": -38}, {"order": "spins opposed in all of the Fe1–Fe1 pairs at 3.08 Å, half of the Fe2–Fe4 pairs at 3.15 Å, half of the Fe1–Fe5 pairs at 3.18 Å, all of the Fe4–Fe5 pairs at 3.39 Å, all of the Fe1–Fe3 pairs at 4.13 Å and half of the Fe1–Fe2 pairs at 5.36 Å", "energy_meV_per_magnetic_atom": -37}, {"order": "parallel spins", "energy_meV_per_magnetic_atom": 0}]}, "structure": {"cell": {"a": 5.499, "b": 3.083, "c": 10.66, "beta": 93.3}, "sites": [["Fe", "1a", 0, 0, 0], ["Fe", "1c", 0, 0, 0.5], ["Fe", "1d", 0.5, 0, 0], ["Fe", "1h", 0.5, 0.5, 0.5], ["Fe", "2n", 0.2214, 0.5, 0.772], ["B", "2m", 0.2829, 0, 0.2573], ["O", "2m", 0.0591, 0, 0.1923], ["O", "2m", 0.2944, 0, 0.3872], ["O", "2m", 0.505, 0, 0.8048], ["O", "2n", 0.1807, 0.5, 0.5883], ["O", "2n", 0.2368, 0.5, 0.9687]], "relaxed_in": "r²SCAN+U (U = 2.5 eV on Fe)", "starting_structure": "a calculated one from the Materials Project"}, "ground_state": {"method": "r²SCAN+U", "program": "dft", "energy_above_hull_meV_per_atom": 0}, "notes_on_the_results": {"notes": ["By their coarse meshes of k-points, the list's energies can be several meV off.", "The lowest calculated mixture of competing phases rests on the fitted energy of Fe, with which that metal's compounds are usually off by 0.1 eV for each of its atoms, and seldom by over 0.3. Alloys and other metal-rich compounds of Fe are left out in r²SCAN+U, and one of them might lower the mixture.", "The magnetic order is undecided, since the lowest states are too close to rank with confidence. One of them has a net moment of 4.0 μB per formula unit, and the values are for another. Spins are parallel out to 2.75 Å, and opposed in all of the Fe1–Fe1 pairs at 3.08 Å and in all of the Fe2–Fe2 pairs at 3.08 Å. The pairs that O bridges at over 140° are Fe–O–Fe at 4.13 Å (162°), all opposed.", "This is the lowest state found from 45 collinear starts. The list's distances and energies, per Fe, are from rougher runs with fewer k-points, on the structure relaxed from parallel spins. With the two compared states relaxed and with the full k-points, this state lies 51 meV per Fe below parallel spins. The order that is lowest in the list has no final run to set against this one, so the pattern of the opposed spins is in doubt. The list leaves out further states, from −37 up.", "In its magnetic order, a distortion shifts atoms by up to 0.03 Å, which is averaged out in the structure that is given. Before that averaging, Fe2 has 6 O (2 at 2.01, 2 at 2.06 and 2 at 2.07 Å).", "The electrons with a U may settle in several states, and this is the lowest that a search found in this cell."]}}